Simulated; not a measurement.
{"material": "amorphous Zn₀.₉Hf₀.₁O₁.₁ on 4H-SiC", "family": "amorphous insulators on GaN and silicon carbide", "design": {"channel": "4H-SiC", "host": "Zn", "guest": "Hf", "share": 0.1, "nitrogen": 0}, "what": "one cell of amorphous Zn₀.₉Hf₀.₁O₁.₁", "formula": "Hf6Zn58O70", "method": "Quenched from the melt with the learned potential PET-MAD, which also gave the vibrations, and relaxed with its cell in r²SCAN (our DFT code). The gap with vibrations is from one snapshot, so its difference from the gap at rest is noisy. A gap is at Γ. It passes over one filled level for every 20 anions, and up to as many empty ones that are spread over fewer than ten atoms. The optical permittivity is from r²SCAN in VASP.", "check_against_measurements": {"summary": "Barriers for holes were compared with 18 photoemission values from three groups, mostly of simple oxides on GaN. A change of insulator within one group's values was 0.63 eV off, against 1.03 eV for predicting no change, but among the metal oxides alone it was hardly better than predicting no change. Barriers for electrons failed the same check (1.6 eV off, no better than no change), and oxynitrides, the interface's own dipole and the other properties are unchecked.", "properties": {"barrier for holes": {"bar": "missed, with an error in a change of 0.63 eV, where 0.5 was allowed and predicting no change gives 1.03", "least_change_taken_as_resolved": "0.65 eV"}}, "failed": {"barrier for electrons": "an error in a change of 1.63 eV, against a bar of 0.50 and 1.60 for predicting no change"}}, "known_limit": "Against 12 measured cases on GaN and SiC, ten of this method's conduction edges were within about 0.8 eV, as often high as low. MgO's was about 3 eV too low, and that of an oxide of Al and Ti 1.5 eV too high. So a change in the barrier for electrons between insulators was no better than predicting none.", "caveats": ["By our own rule, a cell is partly crystallised if its cations' strongest Bragg peak is over half a perfect crystal's. Glassy ones have 0.15 to 0.4 of it, and some lie between.", "The hybrid's gaps of these glasses can miss those of real films by about 2 eV either way. Silica's is 9.9 eV against a measured 8.9 (Afanas'ev and Stesmans, 2000), and MgO's barriers on GaN are 2.3 eV for holes and 0.1 for electrons, against a measured 1.2 and 2.8 (Supardan and colleagues, 2019)."], "quench_ps": 15.6, "partly_crystallised": false, "density_g_cm3": 5.956, "optical_permittivity_zz": 4.225, "gap_ev": {"r2scan": 1.585, "hse06": 2.786, "dielectric_dependent_pbe0": 3.384, "dielectric_dependent_pbe0_with_vibrations": 3.205}, "cations": {"Hf": {"anions_around": 6.0, "median_bond_angstrom": 2.083}, "Zn": {"anions_around": 4.034, "median_bond_angstrom": 1.98}}, "largest_force_left_ev_angstrom": 0.026, "structure_from_learned_potential": {"lattice_angstrom": [[11.864, 0.0, 0.0], [0.0, 11.864, 0.0], [0.0, 0.0, 11.864]], "sites_fractional": [["Zn", 0.3857, 0.1215, 0.1398], ["O", 0.2577, 0.8229, 0.3931], ["Zn", 0.3094, 0.112, 0.6466], ["Zn", 0.7589, 0.8327, 0.7275], ["Zn", 0.855, 0.7338, 0.311], ["O", 0.8897, 0.8008, 0.0013], ["O", 0.7741, 0.2345, 0.4263], ["O", 0.8229, 0.8577, 0.2035], ["O", 0.3658, 0.4566, 0.4814], ["O", 0.2361, 0.2241, 0.9412], ["Zn", 0.7555, 0.0712, 0.7301], ["O", 0.6108, 0.4167, 0.3644], ["Zn", 0.705, 0.2887, 0.1211], ["Zn", 0.9822, 0.5609, 0.4687], ["Hf", 0.3897, 0.1965, 0.8773], ["O", 0.0077, 0.2587, 0.5667], ["Zn", 0.6824, 0.8771, 0.4716], ["Zn", 0.1502, 0.9775, 0.7666], ["Zn", 0.998, 0.2204, 0.7522], ["O", 0.0404, 0.3613, 0.8249], ["Zn", 0.4974, 0.6575, 0.6914], ["Zn", 0.737, 0.0024, 0.215], ["O", 0.2172, 0.3229, 0.3491], ["O", 0.2691, 0.4547, 0.7018], ["Zn", 0.1755, 0.685, 0.8621], ["Zn", 0.3374, 0.8198, 0.6878], ["O", 0.412, 0.3645, 0.9312], ["Zn", 0.8396, 0.3091, 0.5601], ["Zn", 0.5573, 0.9073, 0.8362], ["O", 0.3582, 0.6891, 0.5909], ["Zn", 0.2331, 0.9748, 0.2575], ["O", 0.23, 0.8314, 0.8055], ["O", 0.2113, 0.0655, 0.3935], ["O", 0.7376, 0.7319, 0.4365], ["O", 0.8506, 0.5363, 0.9845], ["Zn", 0.5713, 0.3969, 0.9307], ["O", 0.7929, 0.6685, 0.7149], ["Zn", 0.7688, 0.4693, 0.3391], ["O", 0.2155, 0.1236, 0.1582], ["O", 0.1078, 0.9984, 0.6048], ["O", 0.6359, 0.3024, 0.5975], ["Zn", 0.9735, 0.8846, 0.139], ["O", 0.0218, 0.2041, 0.3267], ["O", 0.8426, 0.3808, 0.2116], ["O", 0.5094, 0.8188, 0.7097], ["O", 0.3966, 0.4879, 0.1962], ["O", 0.2217, 0.5277, 0.9302], ["O", 0.4708, 0.5943, 0.8385], ["Zn", 0.3205, 0.2015, 0.4009], ["Zn", 0.2207, 0.9321, 0.5009], ["Zn", 0.35, 0.4896, 0.837], ["O", 0.977, 0.0202, 0.0462], ["O", 0.7928, 0.0734, 0.892], ["Zn", 0.2624, 0.5641, 0.5723], ["Zn", 0.7604, 0.2923, 0.8354], ["Zn", 0.2938, 0.464, 0.328], ["O", 0.2207, 0.6048, 0.2691], ["Hf", 0.0694, 0.1274, 0.4698], ["Hf", 0.9291, 0.3994, 0.0688], ["Zn", 0.2157, 0.8166, 0.0799], ["O", 0.2341, 0.2229, 0.5537], ["Zn", 0.6307, 0.0909, 0.9575], ["O", 0.9909, 0.691, 0.382], ["Zn", 0.3442, 0.3459, 0.6044], ["O", 0.0286, 0.529, 0.1179], ["O", 0.7809, 0.1555, 0.1724], ["O", 0.1163, 0.7026, 0.0163], ["Hf", 0.1959, 0.5627, 0.1017], ["Zn", 0.1375, 0.2614, 0.2138], ["O", 0.4648, 0.8548, 0.9615], ["O", 0.518, 0.8865, 0.4624], ["O", 0.6765, 0.0064, 0.3637], ["Zn", 0.9471, 0.9443, 0.6075], ["Zn", 0.1362, 0.7362, 0.3274], ["O", 0.3032, 0.0609, 0.8043], ["Zn", 0.3988, 0.6534, 0.2218], ["Zn", 0.4013, 0.7704, 0.4493], ["O", 0.407, 0.9824, 0.229], ["O", 0.4533, 0.0877, 0.9876], ["O", 0.0253, 0.2546, 0.0651], ["O", 0.1187, 0.8596, 0.2096], ["O", 0.7059, 0.8593, 0.8762], ["O", 0.3465, 0.9629, 0.5991], ["Zn", 0.5113, 0.9551, 0.6095], ["Zn", 0.5119, 0.5229, 0.4503], ["O", 0.4832, 0.6581, 0.3578], ["Zn", 0.3355, 0.934, 0.9056], ["O", 0.0759, 0.6256, 0.7504], ["Zn", 0.6312, 0.4417, 0.6683], ["Zn", 0.5287, 0.3954, 0.227], ["O", 0.6523, 0.976, 0.0737], ["Zn", 0.3608, 0.3576, 0.0902], ["Zn", 0.96, 0.6555, 0.0205], ["Zn", 0.1317, 0.35, 0.4914], ["O", 0.7672, 0.9506, 0.6068], ["Zn", 0.4983, 0.9061, 0.1186], ["O", 0.2025, 0.3893, 0.1091], ["O", 0.9334, 0.8699, 0.7519], ["Zn", 0.7899, 0.0757, 0.454], ["Hf", 0.1275, 0.104, 0.0068], ["O", 0.459, 0.2579, 0.1734], ["Zn", 0.1547, 0.3662, 0.9415], ["Zn", 0.7144, 0.5571, 0.0966], ["Zn", 0.1016, 0.4686, 0.7217], ["O", 0.6561, 0.6632, 0.9834], ["O", 0.8128, 0.2991, 0.9867], ["O", 0.21, 0.9586, 0.0046], ["Zn", 0.5036, 0.0191, 0.3616], ["Zn", 0.5715, 0.2026, 0.7024], ["Zn", 0.915, 0.9542, 0.8964], ["O", 0.6228, 0.4215, 0.0873], ["Zn", 0.7515, 0.6194, 0.5563], ["O", 0.6842, 0.4438, 0.8177], ["O", 0.7563, 0.606, 0.245], ["O", 0.5934, 0.572, 0.587], ["O", 0.4749, 0.1662, 0.4274], ["O", 0.5848, 0.042, 0.7284], ["Zn", 0.4744, 0.69, 0.9684], ["O", 0.8385, 0.4831, 0.4938], ["O", 0.336, 0.6954, 0.0799], ["O", 0.4119, 0.2387, 0.7079], ["Hf", 0.7202, 0.8161, 0.042], ["O", 0.8332, 0.2216, 0.7076], ["O", 0.0502, 0.087, 0.8401], ["Zn", 0.9504, 0.7088, 0.7434], ["Zn", 0.7436, 0.5911, 0.8596], ["Zn", 0.6304, 0.7036, 0.3028], ["O", 0.9391, 0.0212, 0.4636], ["O", 0.5954, 0.2306, 0.8727], ["Zn", 0.8712, 0.1454, 0.0275], ["Zn", 0.6039, 0.2649, 0.4386], ["O", 0.5937, 0.7783, 0.1641], ["O", 0.1097, 0.5, 0.5432], ["Zn", 0.8707, 0.2326, 0.29]]}, "structure_after_r2scan": {"lattice_angstrom": [[11.901, -0.102, -0.151], [-0.102, 11.943, 0.265], [-0.151, 0.265, 11.745]], "sites_fractional": [["Zn", 0.3809, 0.1227, 0.1432], ["O", 0.2585, 0.8251, 0.3914], ["Zn", 0.3219, 0.112, 0.6401], ["Zn", 0.7582, 0.8322, 0.7298], ["Zn", 0.8557, 0.7324, 0.3135], ["O", 0.888, 0.8002, 0.0112], ["O", 0.7717, 0.2338, 0.4291], ["O", 0.8196, 0.8581, 0.2071], ["O", 0.3643, 0.4588, 0.48], ["O", 0.2312, 0.225, 0.933], ["Zn", 0.7573, 0.074, 0.7313], ["O", 0.6065, 0.4159, 0.3653], ["Zn", 0.7123, 0.2886, 0.1262], ["Zn", 0.9808, 0.5592, 0.4724], ["Hf", 0.3857, 0.1989, 0.8779], ["O", 0.0101, 0.2546, 0.5623], ["Zn", 0.6836, 0.8736, 0.4682], ["Zn", 0.1555, 0.9796, 0.7656], ["Zn", 0.0032, 0.2208, 0.7428], ["O", 0.0384, 0.3614, 0.814], ["Zn", 0.5012, 0.6575, 0.6905], ["Zn", 0.7378, 0.001, 0.2172], ["O", 0.2141, 0.3263, 0.3441], ["O", 0.2709, 0.4542, 0.7022], ["Zn", 0.1753, 0.6826, 0.8527], ["Zn", 0.3435, 0.8183, 0.6891], ["O", 0.4132, 0.3612, 0.9379], ["Zn", 0.8398, 0.3106, 0.5606], ["Zn", 0.5608, 0.911, 0.8349], ["O", 0.3588, 0.6909, 0.5922], ["Zn", 0.2322, 0.97, 0.2608], ["O", 0.235, 0.8305, 0.8035], ["O", 0.2162, 0.0671, 0.3907], ["O", 0.7405, 0.7321, 0.4377], ["O", 0.8473, 0.5351, 0.9905], ["Zn", 0.5734, 0.3907, 0.9322], ["O", 0.7911, 0.6705, 0.7175], ["Zn", 0.7661, 0.4646, 0.3428], ["O", 0.211, 0.12, 0.1558], ["O", 0.1144, 0.9898, 0.6019], ["O", 0.639, 0.3056, 0.5983], ["Zn", 0.9704, 0.8844, 0.1426], ["O", 0.0241, 0.2004, 0.3242], ["O", 0.8442, 0.3798, 0.2185], ["O", 0.5166, 0.8168, 0.7117], ["O", 0.3913, 0.4925, 0.187], ["O", 0.2211, 0.5302, 0.9241], ["O", 0.4726, 0.5954, 0.8421], ["Zn", 0.3284, 0.2076, 0.3829], ["Zn", 0.2287, 0.9314, 0.5002], ["Zn", 0.3511, 0.4905, 0.8396], ["O", 0.9766, 0.0213, 0.0463], ["O", 0.7961, 0.0775, 0.8946], ["Zn", 0.2659, 0.5647, 0.5685], ["Zn", 0.7648, 0.2951, 0.834], ["Zn", 0.2925, 0.4668, 0.3249], ["O", 0.2234, 0.6084, 0.2637], ["Hf", 0.0782, 0.1256, 0.4712], ["Hf", 0.9302, 0.4, 0.0753], ["Zn", 0.2058, 0.8149, 0.0733], ["O", 0.2341, 0.2197, 0.5499], ["Zn", 0.6353, 0.0939, 0.9602], ["O", 0.9935, 0.691, 0.3836], ["Zn", 0.335, 0.3458, 0.6041], ["O", 0.0306, 0.5281, 0.1219], ["O", 0.7848, 0.154, 0.1742], ["O", 0.1128, 0.6988, 0.0061], ["Hf", 0.1968, 0.5625, 0.0958], ["Zn", 0.1365, 0.2571, 0.21], ["O", 0.4681, 0.8604, 0.9599], ["O", 0.521, 0.8825, 0.4633], ["O", 0.6771, 0.0088, 0.3647], ["Zn", 0.9507, 0.944, 0.6112], ["Zn", 0.1393, 0.7318, 0.3261], ["O", 0.3071, 0.0626, 0.8029], ["Zn", 0.3997, 0.6568, 0.2153], ["Zn", 0.4034, 0.7687, 0.4453], ["O", 0.4085, 0.9804, 0.23], ["O", 0.4532, 0.0993, 0.9991], ["O", 0.0228, 0.2553, 0.0603], ["O", 0.1185, 0.8565, 0.2054], ["O", 0.7099, 0.8641, 0.8777], ["O", 0.3544, 0.9637, 0.6005], ["Zn", 0.5184, 0.9553, 0.6059], ["Zn", 0.5123, 0.5202, 0.449], ["O", 0.4816, 0.6586, 0.356], ["Zn", 0.335, 0.9311, 0.9047], ["O", 0.077, 0.6296, 0.7324], ["Zn", 0.6265, 0.4394, 0.6692], ["Zn", 0.5183, 0.3932, 0.229], ["O", 0.6526, 0.9748, 0.0733], ["Zn", 0.3527, 0.3568, 0.0915], ["Zn", 0.9564, 0.6564, 0.0275], ["Zn", 0.1308, 0.349, 0.4835], ["O", 0.7652, 0.9554, 0.6082], ["Zn", 0.4978, 0.9093, 0.12], ["O", 0.1963, 0.3892, 0.1014], ["O", 0.933, 0.8677, 0.7568], ["Zn", 0.7884, 0.0751, 0.465], ["Hf", 0.1258, 0.1018, 0.0033], ["O", 0.418, 0.2603, 0.2148], ["Zn", 0.1476, 0.3651, 0.9368], ["Zn", 0.7116, 0.5517, 0.1002], ["Zn", 0.1029, 0.472, 0.7137], ["O", 0.6563, 0.6639, 0.9868], ["O", 0.8115, 0.3049, 0.9894], ["O", 0.2086, 0.96, 0.9981], ["Zn", 0.5047, 0.0207, 0.3633], ["Zn", 0.5709, 0.2039, 0.7039], ["Zn", 0.9149, 0.9576, 0.8959], ["O", 0.6185, 0.4116, 0.0947], ["Zn", 0.7514, 0.6166, 0.5601], ["O", 0.6825, 0.4445, 0.8199], ["O", 0.7539, 0.6046, 0.2486], ["O", 0.5918, 0.5733, 0.587], ["O", 0.4764, 0.159, 0.4388], ["O", 0.5881, 0.044, 0.7258], ["Zn", 0.4709, 0.6946, 0.9656], ["O", 0.8369, 0.4823, 0.5], ["O", 0.3317, 0.6998, 0.0712], ["O", 0.4144, 0.2439, 0.7085], ["Hf", 0.7188, 0.8157, 0.045], ["O", 0.8344, 0.225, 0.7091], ["O", 0.0505, 0.0832, 0.8325], ["Zn", 0.9506, 0.7084, 0.742], ["Zn", 0.7381, 0.5914, 0.8638], ["Zn", 0.6309, 0.7008, 0.3037], ["O", 0.9395, 0.0251, 0.4676], ["O", 0.5982, 0.2304, 0.8733], ["Zn", 0.8748, 0.1499, 0.0292], ["Zn", 0.6027, 0.2617, 0.4423], ["O", 0.588, 0.7761, 0.1623], ["O", 0.1141, 0.4964, 0.5359], ["Zn", 0.8715, 0.2274, 0.2984]]}, "run_times": ["r²SCAN and HSE06 on the channel's crystal in our DFT code (8 atoms): 8 s on 16 vCPUs (Intel Xeon).", "melt, quench and vibrations of the glass with PET-MAD, 6 runs (134 atoms): 1,139 to 3,505 s each on 4 vCPUs (AMD EPYC, Intel Xeon).", "r²SCAN relaxation of the glass in our DFT code, 6 runs (134 atoms): 157 to 312 s each on 16 vCPUs (AMD EPYC, Intel Xeon).", "levels of the glass in our DFT code, once with HSE06 and twice with dielectric-dependent PBE0, 6 runs (134 atoms): 590 to 1,061 s each on 16 vCPUs (AMD EPYC, Intel Xeon).", "melt and quench of the insulator on the channel with PET-MAD, 10 runs (306 atoms): 820 to 2,465 s each on 16 vCPUs (AMD EPYC, Intel Xeon).", "r²SCAN relaxation of the stack in our DFT code, 10 runs (402 atoms): 261 to 783 s each on 16 vCPUs (AMD EPYC, Intel Xeon)."]}